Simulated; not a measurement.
{"material": "amorphous Sn₅₄Mg₂₆Ga₂₀ oxide", "nominal_atomic_percent": {"Ga": 7.58, "Mg": 9.85, "O": 62.12, "Sn": 20.45}, "how_its_cells_were_made": "The learned potential PET-MAD-S 1.6 cooled 6 melts of about 102 atoms (starting temperature 3300 to 3600 K) at 72 to 79 K/ps, with its pressure corrected to DFT's, to 45% of their starting temperature, and then to 300 K in a few ps. VASP, in r²SCAN+rVV10 without spin, then relaxed each glass's atoms and volume at 0 K. Springs kept the hot anions from pairing. So fast a quench leaves more disorder than a real glass has, and the composition may really crystallise or unmix.", "cell": "Number 6 of 6. One cell's values scatter about the glass's.", "atoms_in_the_cell": {"Ga": 6, "Mg": 10, "O": 61, "Sn": 21}, "structure": {"method": "A learned potential's quench, last relaxed in r²SCAN+rVV10 by our DFT code.", "cubic_cell_side_angstrom": 10.718, "positions_angstrom": {"Ga": [[9.64, 7.45, 0.8], [5.27, 4.81, 9.1], [0.59, 1.18, 3.97], [2.64, 1.16, 1.75], [9.34, 3.14, 4.78], [8.92, 8.67, 8.76]], "Mg": [[4.42, 2.54, 7.54], [5.49, 4.55, 5.74], [7.05, 1.34, 4.96], [5.62, 9.93, 10.06], [6.94, 6.85, 7.03], [8.15, 9.09, 2.5], [10.4, 6.0, 6.33], [3.02, 8.55, 1.34], [3.23, 3.45, 3.9], [0.18, 10.44, 0.67]], "O": [[2.13, 7.99, 3.16], [3.46, 10.31, 2.29], [3.55, 9.73, 5.51], [3.63, 2.73, 2.04], [10.18, 8.99, 1.86], [2.05, 9.52, 10.62], [2.62, 1.57, 7.47], [0.89, 0.82, 2.12], [9.51, 5.05, 4.62], [7.75, 1.42, 8.16], [3.33, 7.17, 8.59], [1.65, 4.08, 8.59], [8.41, 1.98, 3.68], [5.56, 1.04, 6.61], [10.14, 6.47, 2.46], [0.6, 0.66, 9.67], [8.56, 3.58, 9.76], [3.06, 1.48, 10.59], [6.12, 8.47, 2.95], [7.14, 5.73, 2.27], [4.36, 10.21, 8.58], [9.13, 0.83, 0.29], [2.02, 5.07, 2.88], [10.24, 2.67, 8.22], [6.66, 5.02, 7.83], [1.9, 9.34, 7.9], [4.21, 4.65, 7.53], [6.25, 5.84, 10.45], [4.92, 8.69, 0.57], [3.99, 4.43, 10.53], [0.88, 4.35, 0.5], [7.69, 3.12, 5.85], [8.68, 7.75, 7.17], [7.86, 7.97, 0.89], [8.76, 8.13, 4.1], [5.48, 2.91, 9.17], [7.43, 0.06, 2.3], [3.11, 7.0, 5.95], [10.24, 8.44, 9.98], [0.16, 7.74, 5.51], [1.81, 6.99, 0.4], [9.74, 10.08, 7.78], [5.76, 8.45, 7.09], [1.38, 4.62, 6.02], [5.45, 0.84, 3.89], [6.62, 3.11, 1.13], [0.19, 3.06, 3.6], [7.79, 10.33, 5.76], [9.44, 4.93, 7.61], [7.33, 9.57, 9.12], [6.72, 6.06, 5.3], [4.3, 2.87, 5.56], [10.54, 1.9, 5.71], [10.61, 10.15, 4.43], [4.06, 6.59, 1.94], [0.72, 6.48, 8.24], [2.35, 1.63, 4.33], [9.37, 5.88, 10.53], [9.06, 3.72, 1.69], [5.59, 0.69, 0.59], [4.33, 5.04, 4.27]], "Sn": [[3.26, 6.57, 3.93], [8.0, 3.49, 7.79], [2.47, 0.23, 9.12], [0.21, 8.26, 3.56], [3.74, 8.67, 7.15], [10.51, 4.63, 9.34], [0.05, 4.54, 2.37], [5.98, 7.21, 1.33], [5.45, 10.31, 2.33], [9.49, 9.26, 5.92], [9.49, 1.01, 9.04], [8.11, 1.82, 1.71], [1.11, 2.82, 6.97], [6.62, 10.32, 7.38], [2.5, 5.64, 7.43], [1.5, 7.98, 9.39], [8.06, 6.25, 3.95], [3.97, 0.88, 5.23], [2.69, 5.31, 0.95], [4.79, 2.51, 0.33], [7.77, 4.73, 0.51]]}}, "density": {"method": "The volume that VASP's r²SCAN+rVV10 gave after the learned potential's quench.", "known_error": "It was 4% from the measured density (root mean square) in 45 oxide glasses and dense films.", "g_per_cm3": 5.57}, "thermal_conductivity": {"method": "Calculated by the harmonic theory of Allen and Feldman, in r²SCAN+rVV10 without spin, by our plane-wave PAW DFT code. That relaxed the cell's atoms again at its volume, to 0.003 eV/Å, and found its force constants by perturbation theory, at 500 eV and Γ. They were interpolated to 4×4×4 wavevectors, with the long-ranged forces of the Born charges. A mode's diffusivity sums its couplings to the others by the heat flux, and we gave that sum's delta function a Gaussian's standard deviation of 1.2 meV, which is four spacings of the lower half of the modes. The modes have Bose–Einstein statistics, and the structure is frozen at every temperature. Anharmonicity, the long free paths of sound waves, any electrons' heat and a film's interfaces are left out.", "known_error": "It usually reads low, and it failed its check on films. For about 55 bulk oxide glasses at room temperature, it gave a median 0.8 of the measured value, and 0.65 to 1.1 for eight in ten. About a quarter of those were measured as diffusivities, which we multiplied by our own heat capacities. For 19 oxide and nitride films the median was 0.8 too, but that range was 0.5 to 1.6, and it predicted the changes between one laboratory's films no better than assuming none. In–Zn and In–Ga–Zn oxides read 0.45 to 0.75, and no oxide of Hf or Zr could be checked. Other temperatures are nearly unchecked, and the cold values can be much lower still, as Si₃N₄'s was at 100 K.", "at_300_k_w_per_m_k": 0.844, "along_x_y_and_z_at_300_k_w_per_m_k": [0.837, 0.852, 0.842], "by_temperature_w_per_m_k": {"100 K": 0.44, "150 K": 0.601, "200 K": 0.712, "250 K": 0.79, "300 K": 0.844, "400 K": 0.91, "500 K": 0.947, "600 K": 0.968}}, "dielectric_response": {"method": "Perturbation theory in r²SCAN+rVV10 by our DFT code, on a shifted 2×2×2 mesh, with the ions' part from the harmonic modes at Γ. One soft mode can dominate that part in a cell.", "known_error": "These weren't themselves checked against measurements. In 356 oxide cells both constants were a median 2% above those of a method in VASP, whose static constant erred by about 25% against measured oxides. That one was 1.6 to 1.8 times too high for five of nine films with much La or Zr, and only 0.4 to 0.6 of the four highest measured constants, those of Nb₂O₅, SrTa₂O₆, LaLuO₃ and a bismuth borate.", "electronic_dielectric_constant": 3.8, "static_dielectric_constant": 13.5, "mean_born_charges_e": {"Ga": 3.0, "Mg": 2.1, "O": -1.99, "Sn": 3.92}}, "run_times": ["r²SCAN+rVV10 relaxation, perturbation theory with a field and Allen–Feldman sums in our DFT code (98 atoms): 559 s on 16 vCPUs (AMD EPYC)."]}